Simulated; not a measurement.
{"formula": "LaMoBO6", "space_group": "P2_1/c", "property": "elastic stiffness", "method": {"name": "r²SCAN, from the stresses under strains of about 1% with the atoms relaxed, at 0 K", "program": "dft", "known_error": "In our tests of r²SCAN on semiconductors and insulators without moments, the bulk modulus was typically 6% from the measured one (167 crystals), and the shear modulus 4%, mostly too high (57)."}, "notes": ["The constants are the independent ones, in Voigt's notation, with x along a and y in the plane of a and b.", "The first three moduli are a polycrystal's, as Hill's means of Reuss's and Voigt's bounds, and they give the sound speeds and the Debye temperature. The hydrostatic bulk modulus is a single crystal's, in the limit of zero pressure. The minimum conductivity is Cahill's estimate of what vibrations alone would carry in the same solid fully disordered, at high temperature, and isn't the crystal's.", "An elastically stable crystal can still have unstable vibrations.", "The remaining notes are on the crystal's structure and ground state.", "In a wide-gap oxide of Ti, V, Nb, Ta, Mo or W, the gap in r²SCAN is typically 0 to 15% below the measured edge of absorption, by our tests."], "values": {"bulk_modulus_GPa": 102, "shear_modulus_GPa": 37.3, "young_modulus_GPa": 99.8, "poisson_ratio": 0.34, "elastically_stable": true, "elastic_constants_GPa": {"C11": 170, "C12": 53.4, "C13": 78.9, "C22": 157, "C23": 85.0, "C33": 168, "C44": 52.6, "C55": 30.2, "C66": 23.6, "C15": -7.4, "C25": -5.8, "C35": 5.6, "C46": 4.2}, "density_g_per_cm3": 4.9, "hydrostatic_bulk_modulus_GPa": 102, "bulk_modulus_bounds_GPa": [102, 103], "shear_modulus_bounds_GPa": [34.8, 39.8], "universal_anisotropy_index": 0.73, "bulk_over_shear_modulus": 2.75, "young_moduli_along_x_y_z_GPa": [128, 111, 102], "linear_compressibilities_along_x_y_z_per_TPa": [3.7, 4.0, 2.15], "longitudinal_sound_speed_km_per_s": 5.57, "transverse_sound_speed_km_per_s": 2.76, "mean_sound_speed_km_per_s": 3.1, "debye_temperature_K": 393, "minimum_lattice_thermal_conductivity_W_per_m_K": 1.1}, "structure": {"cell": {"a": 10.304, "b": 4.169, "c": 23.809, "beta": 115.16}, "sites": [["La", "4e", 0.1687, 0.2155, 0.4848], ["La", "4e", 0.3321, 0.7469, 0.7648], ["Mo", "4e", 0.0346, 0.6961, 0.8397], ["Mo", "4e", 0.4663, 0.1713, 0.9097], ["B", "4e", 0.1928, 0.6651, 0.5954], ["B", "4e", 0.3054, 0.1656, 0.6539], ["O", "4e", 0.0333, 0.2217, 0.347], ["O", "4e", 0.0889, 0.7307, 0.0428], ["O", "4e", 0.1025, 0.7165, 0.4224], ["O", "4e", 0.1492, 0.215, 0.2082], ["O", "4e", 0.1506, 0.7191, 0.305], ["O", "4e", 0.2296, 0.1591, 0.1003], ["O", "4e", 0.2683, 0.6588, 0.149], ["O", "4e", 0.3498, 0.741, 0.0418], ["O", "4e", 0.3508, 0.2457, 0.4446], ["O", "4e", 0.3989, 0.2411, 0.3272], ["O", "4e", 0.4094, 0.2344, 0.207], ["O", "4e", 0.4684, 0.747, 0.4026]], "relaxed_in": "r²SCAN", "starting_structure": "a measured one from the Crystallography Open Database"}, "ground_state": {"method": "r²SCAN", "program": "dft", "energy_above_hull_meV_per_atom": 1, "magnetic_order": "none"}, "run_times": {"this_property": ["r²SCAN relaxation in a fixed cell for the elastic constants, 9 runs (72 atoms, 20 k-points): from 36 s (6 steps) to 2.1 min (9 steps) on 16 vCPUs (AMD EPYC), summing to 12 min."]}}